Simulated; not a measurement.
{"formula": "Bi2S3", "space_group": "Pnma", "property": "point defect", "of": {"defect": "interstitial Bi"}, "method": {"name": "DD-RSH-CAM supercell at one k-point, with the atoms held where r²SCAN+rVV10 left them after a search in PBEsol, and corrected for its size", "program": "VASP 6.6.1, with our DFT code for the band gap and the permittivities, and pydefect 0.10.1 for the correction", "known_error": "This sort of defect wasn't checked systematically, but donors' levels deeper than 0.1 eV were 0.4 eV from measured ones on average, and anion vacancies' 0.2 eV."}, "notes": ["Charges from +3 to +1 were calculated, in a supercell of 60 atoms whose images lie 11.1 Å apart. There, at one mean-value k-point, away from Γ, VASP relaxed 14 defect structures with PBEsol, and then, with r²SCAN+rVV10, the best at each charge that the defect held. A relaxation stops, often at its first step in the second functional, once it is predicted to gain under 4 meV more in the first or 8 meV in the second, and that gain is counted. One that runs out of steps may have up to 50 meV left. The size correction (after Kumagai and Oba) uses a static permittivity of 19 to 95 by axis.", "Only its likeliest places were calculated, so a lower one may have been missed. Only the nearest neighbours are listed, so longer bonds may be left out.", "The remaining notes are on the crystal's structure and ground state.", "Without spin–orbit coupling, the gap in r²SCAN+rVV10 of a compound of Pb, Bi or Po can be far wider than the real one, as it is in PbTe and Bi₂Te₃.", "With spin–orbit coupling a gap in r²SCAN+rVV10 is usually too narrow, so it needn't be nearer the real one than the gap without."], "caution": "Some of these results are doubtful; see the notes after them.", "structure": {"cell": {"a": 11.361, "b": 3.987, "c": 11.076}, "sites": [["Bi", "4c", 0.0133, 0.25, 0.1743], ["Bi", "4c", 0.3393, 0.25, 0.9672], ["S", "4c", 0.0491, 0.25, 0.6286], ["S", "4c", 0.2141, 0.25, 0.3067], ["S", "4c", 0.3784, 0.25, 0.5572]], "relaxed_in": "r²SCAN+rVV10", "starting_structure": "a measured one from the Crystallography Open Database"}, "values": {"host_band_gap_eV": 1.93, "stable_charges": null, "transition_levels": [{"charges": "+3/+1", "above_valence_band_eV": 1.34, "below_conduction_band_eV": 0.59}, {"charges": "+1/0", "above_valence_band_eV": null, "below_conduction_band_eV": null}]}, "ground_state": {"method": "r²SCAN+rVV10", "program": "our DFT code", "energy_above_hull_meV_per_atom": 0, "magnetic_order": "none"}, "notes_on_the_results": {"notes": ["VASP then ran DD-RSH-CAM on three of the defect's structures and on the perfect cell, with the atoms held. Those are the states that were stable in r²SCAN or might become so, and the hybrid hasn't tested any other charge. The valence-band top is the perfect cell's highest level, moved by r²SCAN's step from its k-point to the true top, and the gap of 1.9 eV is DD-RSH-CAM's by our DFT code. These values leave out spin–orbit coupling, which narrows the ground state's gap by 0.47 eV. DD-RSH-CAM's share of exact exchange falls from 100% at short range to 8% at long range, which is the inverse of the crystal's electronic permittivity, and is half way between at 0.4 Å.", "The study in r²SCAN has these doubts. A separate search, for the crystal's doping limits, found this defect lower, with a formation energy at the valence-band top of −2.78 eV at a charge of +6, −2.56 eV at +5 and −2.55 eV at +4. So which charges are stable isn't settled, nor is any level or energy that this undercuts. No charge more negative than +1 was calculated. The defect may rearrange again to take more carriers, so which of those are stable isn't known. The hybrid ran only on its structures, so a level beside a charge of +6, +5, +4 and 0 isn't settled here either.", "As the Fermi level rises through the gap, the defect's charge seems to go from +3 to +1, then 0. (+3/+1) lies 1.34 eV above the valence-band top and 0.59 eV below the conduction-band bottom. It takes more than one electron at once (negative U), and there the charge +2 lies 0.33 eV higher. (+1/0) is shallow: no supercell had that charge, and a hydrogen-like model with a calculated band mass of 0.61 free-electron masses binds it by under 0.01 eV. No negative state was found to be stable in the gap.", "Counting from the valence-band top, the study from r²SCAN+rVV10's energies, in HSE06's gap of 2.0 eV, has (+3/+1) at 1.34 eV; (+1/0) shallow, under 0.01 eV from the conduction-band bottom by a hydrogen-like model. That puts (+3/+1) 0.64 eV below HSE06's conduction-band bottom. Not all of that study's levels are settled.", "At a charge of +3, it has 5 S at 2.61 to 2.93 Å, and one Bi atom has moved 1.3 Å away from it. At a charge of +1, it has 4 S at 2.63 to 3.03 Å and 1 Bi at 2.97 Å, and one Bi atom has moved 1.3 Å away from it.", "No run was made at a charge of 0, so a deeper state there isn't ruled out. No run was made at a negative charge, since the search stops where PBEsol shows no level of the defect's own for more electrons, so such a state isn't ruled out.", "The remaining notes are on the crystal's structure and ground state.", "Only estimates put some other structures of this formula higher, so one may still be lower. They rest partly on a stored DFT result in ABINIT's r²SCAN, shifted by a fit to the scale of our DFT code's r²SCAN+rVV10, and partly on a structure that a learned potential relaxed, and DFT didn't."]}, "run_times": {"this_property": ["Our DFT code, r²SCAN DFPT permittivity and Born charges with their ground state (20 atoms, 32 k-points, 108-point k-mesh for the density and further k-points of its own for the field's response): 3.1 min on 16 vCPUs (AMD EPYC).", "Our DFT code, RPA@r²SCAN dielectric matrix at one q-point with its ground state (20 atoms, 2 k-points, 2,093 empty bands, 100 eV screening cutoff): 86 s on 16 vCPUs (AMD EPYC).", "Our DFT code, DD-RSH-CAM single point (20 atoms, 24 k-points): 59 s on 32 vCPUs (AMD EPYC).", "Our DFT code, DD-RSH-CAM's screened stand-in single point with band energies (20 atoms, 24 k-points, bands at 5 k-points): 2.9 min on 32 vCPUs (AMD EPYC).", "Our DFT code, r²SCAN single point, 2 runs (20 atoms): 8 s (20 k-points) and 15 s (90 k-points) on 4 vCPUs (AMD EPYC).", "Our DFT code, r²SCAN single point with band energies, 3 runs (20 atoms, 20 k-points): from 5 s (bands at 22 k-points) to 7 s (bands at 44 k-points) on 16 vCPUs (AMD EPYC), summing to 19 s.", "Our DFT code, r²SCAN single point with band energies, 3 runs (20 atoms): from 9 s (20 k-points, bands at 10 k-points) to 18 s (48 k-points, bands at 4 k-points) on 4 vCPUs (AMD EPYC), summing to 36 s.", "Our DFT code, HSE06 single point with band energies (20 atoms, 24 k-points, bands at 5 k-points): 73 s on 32 vCPUs (AMD EPYC).", "Our DFT code, r²SCAN DFPT Γ-point phonons, permittivity and Born charges with their ground state (20 atoms, 32 k-points, 108-point k-mesh for the density and further k-points of its own for the field's response): 1.8 min on 16 vCPUs (AMD EPYC).", "pydefect, finite-size charge corrections, 20 runs: 2 to 4 s each on 4 vCPUs, summing to 52 s.", "Its runs, timed or not, include those on the perfect crystal, and the semilocal search for the defect's structures."]}}